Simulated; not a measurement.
{"material": "amorphous Al₆₉Li₃₁ oxide", "family": "silicate glasses and oxynitrides", "design": {"base": "Al", "second": "Li", "second_percent": 31, "third": null, "third_percent": 0, "fourth": null, "fourth_percent": 0, "nitrogen": 0}, "nominal_atomic_percent": {"Al": 31.51, "Li": 14.16, "O": 54.34}, "method": "One cell of this glass, which learned potentials quenched from the melt and DFT then relaxed. One cell's values scatter about the glass's. Springs kept the hot anions from pairing. So fast a quench leaves more disorder than a real glass has, and the composition may really crystallise or unmix. VASP then calculated the cells in r²SCAN+rVV10 at one k-point, without spin. A cell counts as relaxed if no force is over 0.15 eV/Å. A learned potential proposes how the ions follow a strain or a field, and directions in which it slides are pinned. That can leave one cell's modulus a fifth too high. The moduli are Voigt's averages, an upper bound. Neighbours are counted within 1.32 times the cation's usual distance to its three nearest anions, and their means are over the cations. The mean bond length averages each kind of bond's median. The formation energy is from the elements' crystals and molecules, whose runs had their own cutoff and k-meshes, with no correction. The electrons' responses are plain r²SCAN's. The spectrum is of independent electrons on a finer mesh, with the empty bands raised by HSE06's shift. Tauc's line is fitted where α is 30,000 to 200,000 per cm, and no gap is given where it ends well below the cells' lowest transitions. The index is at 633 nm, from ε∞ in a finite field, with that spectrum's dispersion.", "check_against_measurements": {"summary": "Against measurements on dense films and bulk glasses of oxides and oxynitrides, this method's mean error, and its root-mean-square error in a change, were: density 1% low and 5% (45 cases); Young's modulus 18% low and 21% (29 cases); index 1% high and 3% (34 cases); dielectric constant κ 3% low and 37% (76 cases); Tauc gap 13% low and 23% (31 cases, and 1 with no value). Over amorphous materials of all sorts, they were 1% high and 2% for 50 bond lengths, and 1% high and 13% for 53 coordination numbers. No formation energy or thermal conductivity was compared.", "properties": {"density": {"bar": "met", "least_change_taken_as_resolved": "12%"}, "Young's modulus": {"bar": "missed, with an error in a change of 21% (23% among films), against a bar of 11% and 64% for predicting no change", "least_change_taken_as_resolved": "26%"}, "refractive index": {"bar": "missed, with an error in a change of 4.1% among films, against a bar of 3.5% and 19% for predicting no change", "least_change_taken_as_resolved": "7%"}, "dielectric constant κ": {"bar": "missed, with an error in a change of 37% (45% among films), against a bar of 15% and 90% for predicting no change", "least_change_taken_as_resolved": "57%"}, "Tauc gap": {"bar": "missed, with an error in a change of 23%, against a bar of 9% and 39% for predicting no change", "least_change_taken_as_resolved": "26%"}, "mean bond length": {"bar": "missed, with an error in a change of 2.7% among films, against a bar of 2% and 22% for predicting no change", "least_change_taken_as_resolved": "4%"}, "mean coordination number": {"bar": "missed, with an error in a change of 13% (15% among films), against a bar of 10% and 69% for predicting no change", "least_change_taken_as_resolved": "17%"}}}, "atoms_in_the_cell": {"Al": 32, "Li": 14, "O": 55}, "density_g_per_cm3": 2.8, "youngs_modulus_gpa": 133.292, "mean_coordination": 4.261, "mean_bond_length_angstrom": 1.84, "formation_energy_ev_per_atom": -3.033, "bulk_modulus_gpa": 87.578, "shear_modulus_gpa": 53.473, "failures": [], "structure_from_the_learned_potential": {"cubic_cell_side_angstrom": 10.301, "positions_angstrom": {"Al": [[8.7, 5.356, 3.067], [4.538, 7.643, 0.532], [8.055, 6.516, 7.886], [4.088, 4.78, 4.354], [5.336, 2.347, 5.254], [2.576, 7.386, 5.659], [8.55, 1.341, 9.163], [1.424, 4.922, 3.934], [0.58, 3.173, 7.03], [6.32, 0.892, 7.86], [9.703, 3.032, 1.677], [5.389, 7.765, 4.724], [4.358, 4.595, 0.212], [8.662, 7.961, 5.377], [9.137, 7.97, 2.575], [2.183, 1.245, 0.764], [1.886, 0.584, 8.444], [6.515, 5.484, 5.379], [7.106, 3.131, 0.408], [6.984, 8.911, 9.592], [9.22, 4.266, 9.351], [9.46, 0.414, 6.56], [0.941, 6.145, 8.234], [2.707, 2.015, 3.656], [4.311, 8.787, 7.785], [2.658, 3.48, 8.856], [6.277, 9.522, 2.324], [1.27, 5.489, 0.772], [1.865, 7.888, 2.596], [10.26, 2.63, 4.397], [5.018, 2.07, 2.1], [7.346, 2.997, 3.57]], "Li": [[3.445, 1.316, 6.632], [0.159, 0.577, 2.615], [4.854, 2.326, 9.354], [8.042, 2.598, 6.472], [7.206, 6.073, 0.492], [8.087, 0.452, 4.099], [5.554, 3.962, 7.464], [0.863, 9.759, 4.584], [3.69, 9.848, 4.248], [5.537, 6.192, 8.737], [8.112, 0.574, 1.378], [2.296, 8.313, 9.981], [10.264, 9.349, 0.17], [0.246, 8.522, 7.461]], "O": [[1.465, 6.127, 2.463], [7.817, 3.871, 2.031], [9.306, 9.634, 5.183], [7.035, 1.924, 4.985], [10.199, 4.386, 0.511], [8.663, 2.147, 0.474], [7.193, 7.247, 9.209], [2.821, 3.777, 3.523], [7.525, 4.475, 9.698], [2.621, 4.438, 0.325], [6.844, 5.48, 7.109], [0.812, 1.946, 1.519], [6.713, 1.825, 9.322], [1.623, 10.162, 10.095], [5.24, 9.065, 3.625], [7.746, 4.609, 4.434], [5.241, 6.104, 4.143], [0.802, 3.943, 5.38], [5.24, 1.899, 7.02], [4.257, 7.96, 6.133], [8.925, 7.787, 7.063], [3.15, 8.117, 1.454], [7.986, 9.301, 2.684], [9.537, 2.805, 8.385], [8.01, 0.796, 7.452], [5.176, 6.027, 0.644], [2.206, 8.47, 4.28], [6.994, 7.405, 5.264], [1.171, 6.779, 9.862], [6.333, 0.957, 2.036], [1.53, 7.282, 7.039], [3.154, 10.032, 7.6], [5.909, 8.787, 0.754], [4.084, 7.707, 9.12], [3.023, 1.926, 9.693], [5.889, 9.544, 8.251], [5.099, 4.129, 5.663], [0.331, 0.003, 7.751], [1.181, 1.327, 4.089], [10.187, 4.189, 3.148], [9.383, 6.97, 4.083], [8.984, 1.99, 3.243], [1.452, 4.488, 8.052], [8.508, 6.552, 1.778], [9.75, 2.051, 5.986], [8.39, 9.951, 9.921], [3.397, 1.348, 2.123], [1.977, 2.185, 7.534], [5.308, 3.19, 0.778], [3.882, 1.404, 4.8], [4.328, 4.173, 8.781], [0.357, 8.806, 2.181], [9.523, 5.617, 8.268], [2.694, 5.833, 4.873], [5.454, 3.118, 3.441]]}}, "structure_relaxed_by_dft": {"cubic_cell_side_angstrom": 10.296, "positions_angstrom": {"Al": [[8.701, 5.347, 3.068], [4.544, 7.636, 0.542], [8.044, 6.507, 7.889], [4.08, 4.784, 4.342], [5.328, 2.352, 5.25], [2.577, 7.389, 5.665], [8.566, 1.326, 9.15], [1.415, 4.93, 3.938], [0.582, 3.178, 7.02], [6.322, 0.885, 7.856], [9.692, 3.032, 1.671], [5.396, 7.768, 4.719], [4.354, 4.589, 0.224], [8.67, 7.951, 5.388], [9.137, 7.963, 2.582], [2.177, 1.247, 0.766], [1.897, 0.601, 8.449], [6.509, 5.482, 5.367], [7.096, 3.108, 0.399], [6.99, 8.898, 9.587], [9.208, 4.257, 9.344], [9.459, 0.423, 6.557], [0.925, 6.147, 8.225], [2.697, 2.017, 3.65], [4.314, 8.776, 7.786], [2.656, 3.494, 8.845], [6.283, 9.526, 2.316], [1.259, 5.494, 0.772], [1.867, 7.884, 2.599], [10.249, 2.635, 4.389], [5.014, 2.068, 2.095], [7.338, 2.99, 3.557]], "Li": [[3.442, 1.309, 6.624], [0.145, 0.569, 2.62], [4.847, 2.317, 9.324], [8.028, 2.609, 6.463], [7.202, 6.047, 0.505], [8.073, 0.447, 4.106], [5.564, 3.968, 7.459], [0.873, 9.764, 4.592], [3.694, 9.852, 4.242], [5.531, 6.163, 8.729], [8.134, 0.572, 1.377], [2.301, 8.31, 9.972], [10.264, 9.295, 0.175], [0.246, 8.534, 7.506]], "O": [[1.454, 6.125, 2.464], [7.812, 3.854, 2.016], [9.306, 9.627, 5.187], [7.024, 1.917, 4.973], [10.187, 4.388, 0.509], [8.669, 2.143, 0.458], [7.187, 7.229, 9.217], [2.809, 3.78, 3.525], [7.512, 4.457, 9.683], [2.613, 4.448, 0.322], [6.832, 5.482, 7.099], [0.812, 1.953, 1.527], [6.713, 1.806, 9.322], [1.625, 10.156, 10.096], [5.256, 9.078, 3.629], [7.738, 4.602, 4.421], [5.234, 6.108, 4.135], [0.78, 3.96, 5.378], [5.244, 1.903, 7.018], [4.264, 7.96, 6.132], [8.914, 7.789, 7.078], [3.154, 8.109, 1.46], [7.993, 9.301, 2.675], [9.55, 2.799, 8.382], [8.009, 0.801, 7.443], [5.175, 6.019, 0.667], [2.213, 8.466, 4.28], [7.002, 7.397, 5.251], [1.14, 6.786, 9.857], [6.343, 0.969, 2.027], [1.526, 7.288, 7.041], [3.158, 10.025, 7.605], [5.91, 8.789, 0.751], [4.09, 7.698, 9.123], [2.997, 1.929, 9.679], [5.899, 9.529, 8.242], [5.095, 4.131, 5.65], [0.327, 0.035, 7.765], [1.175, 1.329, 4.093], [10.181, 4.18, 3.142], [9.392, 6.964, 4.092], [8.976, 1.988, 3.237], [1.452, 4.495, 8.042], [8.503, 6.547, 1.787], [9.745, 2.055, 5.979], [8.399, 9.934, 9.908], [3.394, 1.35, 2.118], [1.985, 2.193, 7.514], [5.301, 3.177, 0.769], [3.879, 1.408, 4.792], [4.328, 4.179, 8.782], [0.361, 8.798, 2.185], [9.51, 5.602, 8.256], [2.689, 5.834, 4.877], [5.446, 3.12, 3.432]]}}, "run_times": ["melt and quench on the learned potential PET-MAD-S 1.6 (with VASP's single points, to correct its pressure), 6 runs (100 to 101 atoms): 3,190 to 6,547 s each on 4 vCPUs (AMD EPYC, Intel Xeon).", "r²SCAN+rVV10 relaxation in VASP, 6 runs (100 to 101 atoms): 152 to 332 s each on 16 vCPUs (AMD EPYC, Intel Xeon).", "r²SCAN response to a field in VASP, 4 runs (100 to 101 atoms): 584 to 834 s each on 16 vCPUs (AMD EPYC, Intel Xeon).", "r²SCAN+rVV10 force constants in VASP, 4 runs (100 to 101 atoms): 343 to 790 s each on 16 vCPUs (AMD EPYC, Intel Xeon).", "r²SCAN+rVV10 elastic constants in VASP, 6 runs (100 to 101 atoms): 437 to 972 s each on 16 vCPUs (AMD EPYC, Intel Xeon).", "HSE06 levels in VASP, 4 runs (100 to 101 atoms): 89 to 107 s each on 16 vCPUs (AMD EPYC, Intel Xeon).", "r²SCAN optical spectrum in VASP, 4 runs (100 to 101 atoms): 271 to 508 s each on 16 vCPUs (AMD EPYC, Intel Xeon)."]}